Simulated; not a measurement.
{"formula": "AgSiTeO6", "space_group": "C2/c", "property": "band gap", "method": {"name": "HSE06, without phonons or spin–orbit coupling, but for the values that name the coupling", "program": "dft", "known_error": "We have no test on such magnets, and in our tests on 44 magnetic insulators of 3d metals HSE06 missed the measured gap by 0.7 eV on average."}, "notes": ["Whether the gap is direct is judged in the zone of the magnetic cell, which is twice as large as the crystal's primitive cell and folds its bands.", "That is with the moments along c, and is only an estimate, since a magnet's band edges may be other states in the two methods.", "The remaining notes are on the crystal's structure and ground state.", "r²SCAN can choose the wrong magnetic order, or give one to a crystal that really has none."], "caution": "The crystal's structure or ground state is in some doubt; see the notes after the results.", "structure": {"cell": {"a": 4.928, "b": 8.588, "c": 9.678, "beta": 93.06}, "sites": [["Ag", "4a", 0, 0, 0], ["Si", "4e", 0, 0.3031, 0.25], ["Te", "4e", 0, 0.6387, 0.25], ["O", "8f", 0.1368, 0.4622, 0.3555], ["O", "8f", 0.1818, 0.1618, 0.3582], ["O", "8f", 0.216, 0.213, 0.8521]], "relaxed_in": "r²SCAN", "starting_structure": "a calculated one from the Alexandria database"}, "values": {"band_gap_eV": 2.11, "gap_type": "indirect", "least_direct_gap_eV": 2.18, "band_gap_with_spin_orbit_eV": 2.1, "sizes_of_the_largest_moments_within_atomic_spheres_μB": {"Ag": 0.57}}, "ground_state": {"method": "r²SCAN", "program": "dft", "energy_above_hull_meV_per_atom": 69, "band_gap_eV": 0.73, "band_gap_with_spin_orbit_eV": 0.72, "magnetic_order": "antiferromagnetic", "kind_of_order_is_decided_in_this_method": false}, "notes_on_the_results": {"notes": ["The gap with spin–orbit coupling is HSE06's, less the 0.01 eV that the coupling takes from the gap in r²SCAN on this structure.", "The remaining notes are on the crystal's structure and ground state.", "The crystal's relaxation began in space group P-31c with 18 atoms in the primitive cell, and didn't keep that symmetry.", "The magnetic order is undecided, since the states that were compared may fill their orbitals differently.", "Against the structure on which the magnetic orders were first compared, the lowest one's relaxation strains the crystal by up to 3.0% and shifts atoms by up to 0.28 Å."]}, "run_times": {"this_property": ["HSE06 single point with band energies (36 atoms, 20 k-points, bands at 10 k-points, spin-polarised): 97 s on 16 vCPUs (AMD EPYC)."]}}